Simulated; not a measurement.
{"formula": "RbAg2F3", "space_group": "Pmmn", "property": "electric field gradients and quadrupole couplings", "method": {"name": "r²SCAN", "program": "dft", "known_error": "In our tests on 74 crystals, 83 quadrupole couplings of various elements lay typically 10% from the measured ones, and within 25% four times in five, though small ones can be far off."}, "notes": ["The gradients are for atoms at rest. Vzz is the tensor's principal value of largest size. A coupling is the size of eQVzz/h, for the isotope's tabulated quadrupole moment Q (Stone, IAEA, INDC(NDS)-0833, 2021). A site's number counts its element's sites in the structure's order.", "The remaining notes are on the crystal's structure and ground state.", "r²SCAN puts Cu's and Ag's filled d levels too high, so such a compound's gap is typically 1 to 2 eV too narrow, and can close."], "values": {"sites": {"Rb": {"Vzz_1e21_V_per_m2": 1.15, "asymmetry": 0.27, "Vzz_axis": "along a", "isotope": "87Rb", "quadrupole_coupling_size_MHz": 3.71, "highest_NQR_line_MHz": 1.88}, "Ag": {"Vzz_1e21_V_per_m2": 9.7, "asymmetry": 0.21}, "F1": {"Vzz_1e21_V_per_m2": 8.39, "asymmetry": 0.05}, "F2": {"Vzz_1e21_V_per_m2": 4.45, "asymmetry": 0.0}}}, "structure": {"origin_choice": 2, "cell": {"a": 3.467, "b": 12.597, "c": 4.73}, "sites": [["Rb", "2a", 0.25, 0.25, 0.2155], ["Ag", "4e", 0.25, 0.5656, 0.2802], ["F", "2b", 0.25, 0.75, 0.2867], ["F", "4e", 0.25, 0.5718, 0.782]], "relaxed_in": "r²SCAN", "starting_structure": "a calculated one from the Alexandria database"}, "ground_state": {"method": "r²SCAN", "program": "dft", "energy_above_hull_meV_per_atom": 33, "magnetic_order": "none"}, "run_times": {"this_property": ["r²SCAN single point with electric field gradients (12 atoms, 216 k-points): 9 s on 4 vCPUs (AMD EPYC)."]}}